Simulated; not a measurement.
{"formula": "Sn", "space_group": "I4_1/amd", "property": "dilute substitutional solute", "of": {"solute": "Mn"}, "method": {"name": "r²SCAN supercell, relaxed in a fixed cell and corrected for its strain", "program": "dft", "known_error": "In pure non-magnetic metals, plain r²SCAN missed 22 measured heats of solution by 0.13 eV on average and up to 0.5, 32 changes of volume by 0.6 Å³ and up to 3.8, with transition metals' the worst, and 18 bindings with a vacancy by 0.07 eV and up to 0.2, and all three heats at saturation were 0.3 to 0.7 eV too high."}, "notes": ["One atom of Mn took the place of one of Sn in a supercell of 48 atoms that repeats every 11.8 Å, and the atoms were relaxed in the fixed cell.", "No site between the atoms was calculated. Each relaxation kept its starting symmetry, so a lower form with less would have been missed. Zero-point motion and the entropy of vibrations are left out.", "The values leave out spin–orbit coupling.", "The remaining notes are on the crystal's structure and ground state.", "A real form can lie above another if it is made at high pressure or temperature. DFT can also misrank two forms, as r²SCAN puts rutile above anatase, and hcp Co above bcc.", "r²SCAN puts grey tin, the reference for Sn, about 0.1 eV per atom too far below white tin, the metal (against the real difference in Mehl et al., arXiv:2010.07168). So a metal's formation energy can be about 0.1 eV too high for each Sn atom, as our fit to measured intermetallics also finds, with a wide scatter. That changes its energy above the hull only where elemental Sn is a competing phase."], "caution": "Some of these results are doubtful; see the notes after them.", "structure": {"origin_choice": 2, "cell": {"a": 5.881, "c": 3.19}, "sites": [["Sn", "4a", 0, 0.75, 0.125]], "relaxed_in": "r²SCAN", "starting_structure": "a measured one from the Crystallography Open Database"}, "values": {"replaces": "Sn", "heat_of_solution_from_its_element_eV": 0.54, "the_same_with_the_replaced_atom_put_in_its_reference_form_eV": 0.41, "heat_of_solution_at_saturation_eV": null, "change_of_volume_Å3_per_solute_atom": -11.0, "solute_moment_μB": 4.2}, "ground_state": {"method": "r²SCAN", "program": "dft", "energy_above_hull_meV_per_atom": 126, "magnetic_order": "none"}, "notes_on_the_results": {"notes": ["Its heat of solution is 0.41 eV, counted from antiferromagnetic δ-Mn (space group Im-3m, lower in r²SCAN than its usual form). At saturation the heat is 0.51 eV, with a chemical potential, counted from the element at 0 K, of −0.10 eV for Mn, in equilibrium with solid Mn₃Sn₂ from the Materials Project. The higher that is, the less dissolves. The heats in these notes put the replaced atom in its element's reference form, which by this method lies 126 meV per atom below the host. That lowers them by as much, or by more where a compound sets one. The heat at saturation isn't settled for this form of the host, and is only for information.", "Relaxing moves the nearest atoms: 6 Sn by 0.16 Å inwards on average. By the cell's stress and the host's bulk modulus, each atom of Mn would shrink the crystal by 11.0 Å³, or 40% of a mean atom's volume. For the fixed cell's strain, 0.01 eV has been taken off its energy there. The Mn has a moment of 4.22 μB. A real solute's may fluctuate or be screened, which this calculation can't show, and its size and heat depend on it. The cell has a net moment of 4.00 μB, along the solute's.", "The remaining notes are on the crystal's structure and ground state.", "Another structure of this formula, a measured one (COD 9008568) in space group Fd-3m, lies 126 meV per atom below the crystal."]}, "run_times": {"this_property": ["Choice of a supercell: 3 s on 16 vCPUs (Intel Xeon).", "r²SCAN single point, 3 runs (2 atoms, 3,000 k-points): 8 s each on 4 vCPUs (AMD EPYC), summing to 24 s.", "r²SCAN single point, 2 runs (48 atoms, spin-polarised): 60 s (16 k-points) and 2.5 min (5×5×5 k-mesh) on 16 vCPUs (AMD EPYC).", "r²SCAN relaxation in a fixed cell, 3 runs (48 atoms, 16 k-points): from 27 s (4 steps) to 84 s (spin-polarised, 5 steps) on 16 vCPUs (AMD EPYC), summing to 2.8 min.", "Together these used 1.7 vCPU-hours.", "Its runs, timed or not, include those on the perfect crystal, but not any shared ones behind its elements' energies and its competing phases."]}}